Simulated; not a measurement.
{"formula": "Sn4As3Se", "space_group": "C2/m", "property": "plasma frequency and Fermi velocity", "method": {"name": "r²SCAN+rVV10", "program": "The DFT code and BoltzTraP2 26.3.1", "known_error": "In our tests on 28 metals, its plasma frequencies missed the measured ones by 13% in the median and were mostly too high, most of all in the magnets Fe and FeSn, at 1.7 and 2.6 times the measured."}, "notes": ["The sums over the Fermi surface are at 300 K, without spin–orbit coupling. The plasma frequency is Drude's, unscreened. All electrons are taken to have one mean free path λ, which isn't calculated. Correlations that make electrons heavier are left out."], "caution": "Some of these results are doubtful; see the notes after them.", "values": {"plasma_frequency_eV": 7.09, "rms_fermi_velocity_1e5_m_per_s": 10.5, "resistivity_times_mean_free_path_1e-16_ohm_m2": 10.7, "lowest_plasma_frequency_eV": 6.72, "highest_plasma_frequency_eV": 7.5, "resistivity_times_mean_free_path_along_best_axis_1e-16_ohm_m2": 9.71, "resistivity_times_mean_free_path_along_worst_axis_1e-16_ohm_m2": 11.4}, "structure": {"cell": {"a": 13.593, "b": 4.084, "c": 7.073, "beta": 100.48}, "sites": [["Sn", "4i", 0.131, 0, 0.3673], ["Sn", "4i", 0.3735, 0, 0.116], ["As", "2a", 0, 0, 0], ["As", "4i", 0.2446, 0, 0.7478], ["Se", "2d", 0, 0.5, 0.5]], "relaxed_in": "r²SCAN+rVV10", "starting_structure": "a calculated one from the Alexandria database"}, "ground_state": {"method": "r²SCAN+rVV10", "program": "dft", "energy_above_hull_meV_per_atom": 34, "magnetic_order": "none"}, "notes_on_the_results": {"notes": ["The plasma frequency is 7.50 eV at 24° from the normal to the ab plane, 7.02 along b and 6.72 along [10−1], with a root mean square of 7.09. On their own k-mesh, these sums have 0.42 states per eV and atom at the Fermi level.", "The resistivity times λ is 9.71 × 10⁻¹⁶ Ω m² at 21° from the normal to the ab plane, 11.0 along b and 11.4 at 4° from [10−1], with a harmonic mean of 10.7.", "A check of the slopes at some points suggests that the interpolation makes the plasma frequency about 3% too low.", "The remaining notes are on the crystal's structure and ground state.", "The crystal's relaxation began in space group P1 with 8 atoms in the primitive cell, and ended within 0.03 Å of the higher symmetry of space group C2/m."]}, "run_times": {"this_property": ["r²SCAN+rVV10 single point with band energies, 14 runs (8 atoms, 240 k-points): from 19 s (bands at 218 k-points) to 90 s (bands at 2,640 k-points) on 16 vCPUs (AMD EPYC), summing to 13 min.", "BoltzTraP2, band interpolation and Boltzmann transport, 3 runs (8 atoms, 4 bands): from 10 s (218 irreducible k-points) to 18 s (1,519 irreducible k-points) on 4 vCPUs (AMD EPYC), summing to 39 s.", "BoltzTraP2, band interpolation and Boltzmann transport, 2 runs (8 atoms, 4 bands): 55 s (4,100 irreducible k-points) and 9.2 min (13,202 irreducible k-points) on 32 vCPUs.", "Together these used 8.9 vCPU-hours."]}}